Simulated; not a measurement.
{"formula": "PbBiO2F", "space_group": "P3m1", "property": "effective masses", "method": {"name": "r²SCAN+rVV10 without spin–orbit coupling or phonons, as the bare bands' conductivity masses, averaged over each edge's carriers at 300 K", "program": "The DFT code and BoltzTraP2 26.3.1", "known_error": "Without spin–orbit coupling, masses in compounds of Tl, Pb, Bi, Po or At can be far off, and in our tests on two lead chalcogenides were about four times the measured ones or more."}, "notes": ["A carrier's mass is the harmonic mean over directions.", "The distance to the next band is the least at one k-point, among the states within 0.1 eV of the edge.", "Spin–orbit coupling on its heavy atoms can change the masses markedly.", "The remaining notes are on the crystal's structure and ground state.", "Without spin–orbit coupling, a wide gap in r²SCAN+rVV10 of an oxide of Bi is typically within about 10% of the measured edge of absorption.", "With spin–orbit coupling a gap in r²SCAN+rVV10 is usually too narrow, so it needn't be nearer the real one than the gap without."], "structure": {"cell": {"a": 3.955, "c": 6.118}, "sites": [["Pb", "1a", 0, 0, 0], ["Bi", "1b", "1/3", "2/3", 0.4772], ["O", "1a", 0, 0, 0.3899], ["O", "1b", "1/3", "2/3", 0.1262], ["F", "1c", "2/3", "1/3", 0.6965]], "relaxed_in": "r²SCAN+rVV10", "starting_structure": "a calculated one from the Materials Project"}, "values": {"electron_mass_mₑ": 0.44, "electron_masses_by_direction_mₑ": {"in the ab plane": 0.5, "along c": 0.35}, "electron_density_of_states_mass_mₑ": 0.98, "effective_density_of_conduction_states_at_300_K_per_cm3": 2.4e+19, "conduction_bottom_at": "L", "distance_to_the_next_conduction_band_eV": 2.21, "hole_mass_mₑ": 1.5, "hole_masses_by_direction_mₑ": {"in the ab plane": 1.4, "along c": 1.9}, "hole_density_of_states_mass_mₑ": 1.6, "effective_density_of_valence_states_at_300_K_per_cm3": 4.9e+19, "valence_top_at": "Γ", "distance_to_the_next_valence_band_eV": 1.46}, "ground_state": {"method": "r²SCAN+rVV10", "program": "dft", "energy_above_hull_meV_per_atom": 29, "magnetic_order": "none"}, "notes_on_the_results": {"notes": ["The remaining notes are on the crystal's structure and ground state.", "The crystal's relaxation began in space group Cm with 5 atoms in the primitive cell, and ended within 0.03 Å of the higher symmetry of space group P3m1."]}, "run_times": {"this_property": ["r²SCAN+rVV10 single point with band energies, 5 runs (5 atoms, 120 k-points): from 10 s (bands at 175 k-points) to 15 s (bands at 286 k-points) on 4 vCPUs (AMD EPYC), summing to 65 s.", "BoltzTraP2, band interpolation and Boltzmann transport (5 atoms, 2 bands, 683 irreducible k-points): 16 s on 4 vCPUs (AMD EPYC).", "Together these used 5.4 vCPU-minutes."]}}